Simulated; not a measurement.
{"formula": "Zr6Fe7", "space_group": "R-3m", "property": "orbital make-up of the electronic states", "method": {"name": "r²SCAN, with Löwdin's projections of the states", "program": "our DFT code", "known_error": "In our tests on 61 crystals, our DFT code and VASP agreed within 0.05 eV on a centre and 1 point on a share nine times in ten, but another choice of orbitals often changes a share by 10 to 60% of itself, and typically moves a centre by 0.1 eV, or by 0.3 for an early metal's d and 0.7 for a metal's p."}, "notes": ["Our DFT code projects the states on free atoms' orbitals, made orthogonal by Löwdin's method, and our own script averages over energy, so counts and shares are approximate.", "A shell's centre is the mean energy of the middle 80% of its filled states, over all its element's atoms, and its marks are the means around their 10% and 90% points. Its count includes its share of the bonds, so a formally empty shell has one too.", "Energies are from the Fermi level, and states are counted down to −12 eV, or −17 for Zr 4d. A shell may have gaps between its marks, so its centre is a mean and needn't be a level. Weight in a distant band can pull a mark far out, and the centre too.", "Densities of states are of both spins, and are converged to about 5%, except beside narrow peaks and in dips. Those at the Fermi level are averaged over about 0.1 eV, so beside a steep edge they take in its tail.", "The rest of the states lies in shells that aren't named, such as most elements' outer s, or in no orbital, as between the atoms. Most metals' empty p shells aren't projected on, so their neighbours' counts and shares take in part of that weight.", "The remaining notes are on the crystal's structure and ground state.", "r²SCAN puts the magnetic metals Cr, Fe and Co too low in energy beside many of their compounds, so one that has been made can seem unstable, most of all where that element is among its competing phases.", "r²SCAN can give a metal moments that are too large, or that the real one lacks, and can choose the wrong order."], "structure": {"cell": {"a": 5.063, "c": 28.819}, "sites": [["Zr", "6c", 0, 0, 0.1687], ["Zr", "6c", 0, 0, 0.349], ["Zr", "6c", 0, 0, 0.4512], ["Fe", "3a", 0, 0, 0], ["Fe", "18h", 0.1657, 0.8343, 0.9279]], "relaxed_in": "r²SCAN", "starting_structure": "a calculated one from the Alexandria database"}, "values": {"filled_shells": {"Zr 4d": {"electrons_per_atom": 3.2, "centre_eV": -1.84, "lower_mark_eV": -3.9, "upper_mark_eV": -0.5}, "Fe 3d": {"electrons_per_atom": 6.7, "centre_eV": -2.47, "lower_mark_eV": -4.0, "upper_mark_eV": -0.8}}, "states_at_the_fermi_level_per_eV_per_atom": 0.63, "mean_states_per_eV_per_atom_in_ranges_from_the_fermi_level": {"−1.5 to 0 eV": 1.28, "−0.3 to 0 eV": 0.61, "0 to 0.3 eV": 0.73, "0 to 1.5 eV": 1.02}, "shares_at_the_fermi_level_percent": {"Zr 4d": 46, "Fe 3d": 35, "the rest": 19}, "states_at_the_fermi_level_per_eV_per_atom_of_its_element": {"Zr 4d": 0.63, "Fe 3d": 0.41}}, "ground_state": {"method": "r²SCAN", "program": "our DFT code", "energy_above_hull_meV_per_atom": 63, "magnetic_order": "antiferromagnetic"}, "notes_on_the_results": {"notes": ["Within 1.5 eV of the Fermi level the density of states, per eV and atom and averaged over about 0.1 eV, is highest (1.97) at −0.95 eV. It stays above half of that from −2.03 to −0.53 eV, which reaches beyond those 1.5 eV. Within 1.5 eV of the Fermi level it is lowest (0.56) at −0.10 eV."]}, "run_times": {"this_property": ["Our DFT code, r²SCAN single point with density of states (26 atoms, 8×8×8 k-mesh, 15×15×15 k-mesh for the density of states, spin-polarised): 3.5 min on 16 vCPUs (AMD EPYC)."]}}